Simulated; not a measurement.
{"formula": "Ni6MnO8", "space_group": "Fm-3m", "property": "Bader charges", "method": {"name": "r²SCAN+U (U = 2.4 eV on Ni and 1.7 eV on Mn), with Bader's analysis of the density", "program": "our DFT code", "known_error": "In our tests on over 100 crystals, our DFT code's and VASP's mean charges of an element differed by 0.01 e in the median, and by about 0.3 e at most, in perchlorates, where our DFT code's match a calculation with all the electrons."}, "notes": ["Sites are numbered by element in the order of the structure's list, and are given only where an element's atoms differ by 0.05 e or more.", "A Bader charge is not an oxidation state: in a salt it's usually smaller, and in an alloy it also counts how the atoms share the space.", "Our own script averages the atoms' charges, and gives any maximum of the density on a bond between two like atoms of a non-metal or metalloid to those atoms.", "The remaining notes are on the crystal's structure and ground state.", "In our tests on oxides, the gap in r²SCAN with a U missed measured ones by 0.5 eV on average, and was about as often too wide as too narrow.", "r²SCAN+U can choose the wrong magnetic order, or give one to a crystal that really has none."], "caution": "The crystal's structure or ground state is in some doubt; see the notes after the results.", "values": {"mean_charges_e": {"Ni": 1.31, "Mn": 1.97, "O": -1.23}, "charges_of_unlike_sites_e": {"O1": -1.3, "O2": -1.21}, "mean_basin_volumes_Å3": {"Ni": 8.6, "Mn": 6.4, "O": 10.9}}, "structure": {"cell": {"a": 8.333}, "sites": [["Ni", "24d", 0, 0.25, 0.25], ["Mn", "4a", 0, 0, 0], ["O", "8c", 0.25, 0.25, 0.25], ["O", "24e", 0.2287, 0, 0]], "relaxed_in": "r²SCAN+U (U = 2.4 eV on Ni and 1.7 eV on Mn)", "starting_structure": "a measured one from the Crystallography Open Database"}, "ground_state": {"method": "r²SCAN+U", "program": "our DFT code", "energy_above_hull_meV_per_atom": 1, "magnetic_order": "ferrimagnetic"}, "notes_on_the_results": {"notes": ["The remaining notes are on the crystal's structure and ground state.", "In its magnetic order, a distortion strains the crystal by up to 0.3%, which is averaged out in the structure that is given."]}, "run_times": {"this_property": ["Our DFT code, r²SCAN+U single point with Bader charges (15 atoms, 7×7×7 k-mesh, spin-polarised): 16 s on 16 vCPUs (AMD EPYC)."]}}